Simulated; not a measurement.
{"formula": "La3YV4O16", "space_group": "C222", "property": "refractive index and optical absorption", "method": {"name": "r²SCAN by independent particles, moved to HSE06's gap, without excitons, local fields, phonons or spin–orbit coupling", "program": "dft", "known_error": "In our tests on 54 crystals with direct gaps over 1.2 eV, it missed the refractive index measured below the gap by 3% on average, while Abbe numbers were about a quarter too high, and absorption near the edge was often only half the measured."}, "notes": ["r²SCAN misplaces the f levels of La, so the transitions from or to them are unreliable.", "The onsets share the error of HSE06's gap. In our tests on 35 oxides of early transition metals to which it gave over 4 eV, HSE06's gap was always wider than the measured one, mostly an edge of absorption, by 1.0 eV on average.", "The remaining notes are on the crystal's structure and ground state.", "In our tests on thirteen oxides of pentavalent V, the gap in r²SCAN was from 13% narrower than the measured one to 30% wider, and more often wider."], "values": {"refractive_index_at_long_wavelengths": 2.01, "electronic_permittivity": 4.03, "refractive_index_at_589_nm": 2.06, "refractive_index_at_589_nm_by_polarisation": {"along a": 2.17, "along b": 2.0, "along c": 2.0}, "birefringence_at_long_wavelengths": 0.164, "birefringence_at_589_nm": 0.178, "abbe_number": 28, "onset_of_direct_absorption_at_1_per_μm_eV": 4.84, "onset_above_band_gap_eV": 0.28, "onset_of_direct_absorption_at_10_per_μm_eV": 5.21, "direct_absorption_at_589_nm_per_μm": 0, "efficiency_of_an_ideal_solar_cell_0.5_μm_thick_by_direct_absorption_percent": 0.0}, "structure": {"cell": {"a": 6.484, "b": 10.388, "c": 10.491}, "sites": [["La", "2a", 0, 0, 0], ["La", "4k", 0.25, 0.25, 0.2551], ["Y", "2c", 0.5, 0, 0.5], ["V", "2b", 0, 0.5, 0], ["V", "2d", 0, 0, 0.5], ["V", "4k", 0.25, 0.25, 0.7393], ["O", "8l", 0.085, 0.1609, 0.8305], ["O", "8l", 0.0845, 0.3429, 0.6507], ["O", "8l", 0.1677, 0.4101, 0.0885], ["O", "8l", 0.1732, 0.0874, 0.4128]], "relaxed_in": "r²SCAN", "starting_structure": "a guess, made by putting other elements into another crystal's structure, and relaxing or resizing it with learned potentials"}, "ground_state": {"method": "r²SCAN", "program": "dft", "energy_above_hull_meV_per_atom": 8, "magnetic_order": "none"}, "notes_on_the_results": {"notes": ["Every transition is moved up by 1.14 eV, which makes the least direct gap 4.57 eV, as in HSE06. That is also its band gap, to within 0.02 eV. The calculated cell is nearly 2 copies of a smaller one, whose bands it folds together, so the least direct gap here may be an indirect gap of that smaller cell.", "The transition across r²SCAN's least direct gap, at Γ in this cell's folded zone, is forbidden or nearly so: its Kane energy 2|p|²/m is under 0.01 eV. The first transition at that point whose mean Kane energy is 1 eV or more lies 0.43 eV higher.", "Some polarisation reaches 1 per μm at 4.82 eV, and at 4.96 eV all of them do, a spread of 0.15 eV. By axis, it is first reached at 4.96 eV along a, 4.82 eV along b and 4.82 eV along c.", "Up to 12 eV, the mean ε₂, smoothed by 0.1 eV, has peaks of 5.7 at 5.6 eV, 6.2 at 8.7 eV and 4.4 at 10.4 eV."]}, "run_times": {"this_property": ["HSE06 single point with band energies (24 atoms, 18 k-points, bands at 4 k-points): 16 s on 16 vCPUs (AMD EPYC).", "r²SCAN single point with independent-particle optics (24 atoms, 48 k-points, 24-point k-mesh for the optics, 232 bands, k·p interpolation between the k-points): 5.5 min on 4 vCPUs (Intel Xeon).", "r²SCAN single point with independent-particle optics (24 atoms, 48 k-points, 1 k-point for the optics, 100 empty bands): 2.2 min on 4 vCPUs (Intel Xeon).", "Together these used 35 vCPU-minutes."]}}